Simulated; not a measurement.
{"property": "binding energies and charge levels of a defect pair", "host": "bixbyite Sc₂O₃", "formula": "Sc2O3", "space_group": "Ia-3", "defect": "Zr on a site of Sc next to a vacancy of O", "symbol": "Zr_Sc–v_O", "method": "The defects' values and the gaps are calculated by DFT, and not measured. The main ones are the hybrid HSE06's, with PBE0's and r²SCAN's beside them where those were obtained. The program is the DFT code, a plane-wave PAW code, at 420 eV, with one mean-value k-point in each supercell. In every functional the cell is held at r²SCAN's lattice, and the host's sites and the distances between them are r²SCAN's. At each charge r²SCAN relaxed many starts in the small cell (sites, bonds made or broken, spins and random moves), and the best of those in the main cell. HSE06 then relaxed the best few at the charges that might be stable, with further starts where a carrier might settle on one atom. PBE0, whose gap is wider, relaxed HSE06's lowest states again. Charged cells have Kumagai and Oba's correction (Phys. Rev. B 89, 195205), by our own code, with the static permittivity. Band edges are the perfect crystal's in the same functional, a hybrid's from a coarse mesh plus r²SCAN's change to a fine one, and they aren't shifted to the measured gap. As a check of the size, r²SCAN's lowest structures were relaxed again in the large cell. There is no spin–orbit coupling, dispersion term or vibrational energy. Each run's spin is collinear and fixed. Open shells with no net spin were tried only on dangling bonds in a covalent crystal, or where some moments had turned over by themselves. Holes on separate anions were mostly tried only with parallel spins, so their net spin is undecided.", "known_error": "Against 60 measured levels of pairs, most of them in Si and none a deep one in an oxide, this method's HSE06 missed by 0.09 eV on average and by at most 0.42, so close levels or spins may be in the wrong order, and 14 of the 60 came out metastable or at or beyond a band's edge. Against 18 measured binding energies HSE06 missed by 0.21 eV on average and by at most 0.74, nearly always binding too strongly. Other functionals' values weren't checked against measurements. Levels in wide-gap oxides and nitrides are probably less sure, since they move with the share of exact exchange. The large cell moved about 95% of r²SCAN's levels and bindings by 0.09 eV or less, though it tends to move a layered host's further. Searching 61 defects again, with three times the random moves, found a lower state in HSE06 for 5 of them, by 0.2 to 0.5 eV, and at 7 of 183 stable charges.", "definitions": "The two parts are nearest neighbours of their kinds of site, and an interstitial lies beside its partner or on an atom beside it. A binding energy is the separate parts' energy less the pair's, so it's positive where they attract. At a fixed charge the parts share it in the cheapest way that their counted states allow, which may leave a hole (h⁺) or an electron (e⁻) to the crystal. At a given Fermi level each has its own stable charge, and electrons come and go at that level. A neutral defect is the lowest of its neutral state and its charged ones with their carriers given to the crystal, at the band's edge or self-trapped. Each charge has the lowest sites, shape and spin that were found for it, so a level may join states on unlike sites. Levels are thermodynamic. Stable charges, structures and unlabelled values are HSE06's. A level at or just beyond an edge is of a localised state, and may lie inside the real gap, above all where HSE06's is too narrow. Another functional's values are for the same charges, from its own valence band, and may lie outside its own gap. They're left out where no such state was obtained in it, or its lowest isn't counted. A state isn't counted if a carrier has over 30% of its weight spread on the far half of the atoms, so shallow, hydrogen-like levels are missing, and such a donor or acceptor shows as charged across the gap. Nor is one in which the host breaks down at an extreme charge, by joining its anions with more holes than the parts bring or by further atoms leaving their sites, though most that have a milder charge's shape do count, as do most pairs with v_O at +2. Such states weren't searched in full. A state's energy is its cell's less the perfect cell's, with its electrons exchanged at the valence band's top and no reservoir for its atoms. Its nearest atoms are in Å from its middle. An atom's moment is the spin in its share of the cell, which can be a neighbour's dangling bond's. A small v is a vacancy.", "band_gap_eV": {"HSE06": 5.7, "PBE0": 6.45, "r2SCAN": 4.44}, "binding_energies": {"at_fixed_charge": [{"reaction": "Zr_Sc(+1) + v_O(+2) → Zr_Sc–v_O(+3)", "binding_eV": {"HSE06": -0.86, "PBE0": -0.86, "r2SCAN": -0.83, "r2SCAN_in_the_large_cell": -0.81}}, {"reaction": "Zr_Sc(+1) + v_O(+1) → Zr_Sc–v_O(+2)", "binding_eV": {"HSE06": -0.43, "PBE0": -0.43, "r2SCAN": -0.42, "r2SCAN_in_the_large_cell": -0.4}}, {"reaction": "Zr_Sc(+1) + v_O(0) → Zr_Sc–v_O(+1)", "binding_eV": {"HSE06": 0.11, "PBE0": 0.11, "r2SCAN": 0.11, "r2SCAN_in_the_large_cell": 0.12}}, {"reaction": "Zr_Sc(0) + v_O(0) → Zr_Sc–v_O(0)", "binding_eV": {"HSE06": 0.47, "PBE0": 0.47, "r2SCAN": 0.47, "r2SCAN_in_the_large_cell": 0.46}}, {"reaction": "Zr_Sc(-1) + v_O(0) → Zr_Sc–v_O(-1)", "binding_eV": {"HSE06": 0.38, "PBE0": 0.38, "r2SCAN": 0.42, "r2SCAN_in_the_large_cell": 0.42}}, {"reaction": "Zr_Sc(-1) + v_O(-1) → Zr_Sc–v_O(-2)", "binding_eV": {"HSE06": 0.25, "PBE0": 0.25, "r2SCAN": 0.24, "r2SCAN_in_the_large_cell": 0.24}}], "by_fermi_level_in_HSE06": [{"fermi_level": "the host's own trapped hole's", "reaction": "Zr_Sc(+1) + v_O(+2) → Zr_Sc–v_O(+3)", "binding_eV": {"HSE06": -0.86}}, {"fermi_level": "mid-gap", "reaction": "Zr_Sc(+1) + v_O(+2) → Zr_Sc–v_O(+3)", "binding_eV": {"HSE06": -0.86}}, {"fermi_level": "the conduction band's bottom", "reaction": "Zr_Sc(-1) + v_O(-1) → Zr_Sc–v_O(-2)", "binding_eV": {"HSE06": 0.25}}], "between_neutral_defects_in_HSE06": {"binding_eV": {"HSE06": 0.47}, "with_their_carriers_in_the_crystal": []}, "further_apart_in_r2SCAN": {"charge": 3, "about": "Some pairings beyond nearest neighbours, on the nearest pair's kinds of site, each relaxed once at its spin, with no search. A negative energy means that it's bound more strongly.", "pairings": [{"sites_apart_Å": 3.68, "energy_above_the_nearest_pair_eV": {"r2SCAN": -0.43}}, {"sites_apart_Å": 3.9, "energy_above_the_nearest_pair_eV": {"r2SCAN": -0.45}}, {"sites_apart_Å": 4.16, "energy_above_the_nearest_pair_eV": {"r2SCAN": -0.49}}, {"sites_apart_Å": 4.17, "energy_above_the_nearest_pair_eV": {"r2SCAN": -0.49}}, {"sites_apart_Å": 4.18, "energy_above_the_nearest_pair_eV": {"r2SCAN": -0.44}}, {"sites_apart_Å": 4.2, "energy_above_the_nearest_pair_eV": {"r2SCAN": -0.42}}, {"sites_apart_Å": 4.65, "energy_above_the_nearest_pair_eV": {"r2SCAN": -0.47}}, {"sites_apart_Å": 4.8, "energy_above_the_nearest_pair_eV": {"r2SCAN": -0.34}}]}}, "stable_charges_in_HSE06": [3, 2, 1, 0, -1, -2], "charge_transition_levels": [{"transition": "(+3/+2)", "above_valence_band_eV": {"HSE06": 3.01, "PBE0": 3.38, "r2SCAN": 2.23, "r2SCAN_in_the_large_cell": 2.28}, "below_conduction_band_in_HSE06_eV": 2.69}, {"transition": "(+2/+1)", "above_valence_band_eV": {"HSE06": 3.67, "PBE0": 4.05, "r2SCAN": 2.95, "r2SCAN_in_the_large_cell": 2.97}, "below_conduction_band_in_HSE06_eV": 2.02}, {"transition": "(+1/0)", "above_valence_band_eV": {"HSE06": 4.88, "PBE0": 5.26, "r2SCAN": 4.03, "r2SCAN_in_the_large_cell": 4.03}, "below_conduction_band_in_HSE06_eV": 0.82}, {"transition": "(0/-1)", "above_valence_band_eV": {"HSE06": 5.27, "PBE0": 5.66, "r2SCAN": 4.43, "r2SCAN_in_the_large_cell": 4.42}, "below_conduction_band_in_HSE06_eV": 0.43}, {"transition": "(-1/-2)", "above_valence_band_eV": {"HSE06": 5.59, "PBE0": 5.98, "r2SCAN": 4.72, "r2SCAN_in_the_large_cell": 4.7}, "below_conduction_band_in_HSE06_eV": 0.11}], "levels_at_or_just_beyond_an_edge_in_HSE06": [{"transition": "(-2/-3)", "above_valence_band_eV": {"HSE06": 6.01, "r2SCAN": 5.08}, "below_conduction_band_in_HSE06_eV": -0.31}], "parts_alone": {"Zr_Sc": {"stable_charges_in_HSE06": [1, -1], "charge_transition_levels": [{"transition": "(+1/-1)", "above_valence_band_eV": {"HSE06": 5.21, "PBE0": 5.6, "r2SCAN": 4.38, "r2SCAN_in_the_large_cell": 4.37}, "below_conduction_band_in_HSE06_eV": 0.48}], "levels_of_metastable_charges_between": [{"transition": "(+1/0)", "above_valence_band_eV": {"HSE06": 5.24, "PBE0": 5.62, "r2SCAN": 4.38, "r2SCAN_in_the_large_cell": 4.37}, "below_conduction_band_in_HSE06_eV": 0.46}, {"transition": "(0/-1)", "above_valence_band_eV": {"HSE06": 5.19, "PBE0": 5.57, "r2SCAN": 4.38, "r2SCAN_in_the_large_cell": 4.37}, "below_conduction_band_in_HSE06_eV": 0.51}]}, "v_O": {"stable_charges_in_HSE06": [2, 1, 0, -1], "charge_transition_levels": [{"transition": "(+2/+1)", "above_valence_band_eV": {"HSE06": 3.44, "PBE0": 3.81, "r2SCAN": 2.65, "r2SCAN_in_the_large_cell": 2.69}, "below_conduction_band_in_HSE06_eV": 2.26}, {"transition": "(+1/0)", "above_valence_band_eV": {"HSE06": 4.22, "PBE0": 4.6, "r2SCAN": 3.48, "r2SCAN_in_the_large_cell": 3.49}, "below_conduction_band_in_HSE06_eV": 1.48}, {"transition": "(0/-1)", "above_valence_band_eV": {"HSE06": 5.45, "PBE0": 5.85, "r2SCAN": 4.54, "r2SCAN_in_the_large_cell": 4.53}, "below_conduction_band_in_HSE06_eV": 0.24}], "levels_at_or_just_beyond_an_edge_in_HSE06": [{"transition": "(-1/-2)", "above_valence_band_eV": {"HSE06": 5.73, "PBE0": 6.13, "r2SCAN": 4.87, "r2SCAN_in_the_large_cell": 4.86}, "below_conduction_band_in_HSE06_eV": -0.04, "below_conduction_band_in_PBE0_eV": 0.33}]}}, "states": [{"method": "HSE06", "charge": 3, "stable_for_fermi_levels_eV": [0.0, 3.01], "net_spin_μB": 0, "structure": "One Zr lies on a 6-fold site of Sc, with 5 O at 1.94 to 2.11 Å. A 4-fold site of O is empty, 2.35 Å from the Zr.", "energy_eV": {"HSE06": -1488.75}, "of_which_Kumagai_Oba_correction_eV": 0.967, "nearest_atoms": ["Zr 0.65 -0.76 0.62", "O 2.09 -1.60 1.61", "O -0.18 0.67 1.76", "O -0.19 -1.79 -0.93", "O 1.86 0.37 -0.57", "O -0.59 -2.05 1.74", "Sc -1.71 1.96 1.05", "Sc -1.69 -0.78 -2.07", "Sc 1.09 1.60 -2.11", "O -0.26 0.34 -3.10", "O -2.40 2.76 -0.62"], "next_state_found": {"method": "HSE06", "higher_by_eV": {"HSE06": 0.06}, "net_spin_μB": 0, "structure": "One Zr lies on a 6-fold site of Sc, with 5 O at 1.97 to 2.09 Å. A 4-fold site of O is empty, 2.30 Å from the Zr."}}, {"method": "HSE06", "charge": 2, "stable_for_fermi_levels_eV": [3.01, 3.67], "net_spin_μB": 1, "structure": "One Zr lies on a 6-fold site of Sc, with 5 O at 2.00 to 2.12 Å. A 4-fold site of O is empty, 2.25 Å from the Zr. Its largest moments, in μB, are 0.19 on Sc, 0.18 on Zr, 0.18 on Sc and 0.16 on Sc.", "energy_eV": {"HSE06": -1485.74}, "of_which_Kumagai_Oba_correction_eV": 0.434, "nearest_atoms": ["Zr 0.61 -0.73 0.60", "O 2.09 -1.60 1.62", "O -0.14 0.62 1.94", "O -0.15 -1.87 -0.92", "O 2.00 0.29 -0.52", "O -0.58 -2.07 1.74", "Sc -1.62 1.87 0.99", "Sc -1.63 -0.75 -2.00", "Sc 1.02 1.51 -2.01", "O -0.25 0.28 -3.18", "O -2.44 2.81 -0.60"], "next_state_found": {"method": "HSE06", "higher_by_eV": {"HSE06": 0.02}, "net_spin_μB": 1, "structure": "One Zr lies on a 6-fold site of Sc, with 5 O at 2.03 to 2.10 Å. A 4-fold site of O is empty, 2.18 Å from the Zr. Its largest moments, in μB, are 0.26 on Zr, 0.17 on Sc, 0.16 on Sc and 0.13 on Sc."}}, {"method": "HSE06", "charge": 1, "stable_for_fermi_levels_eV": [3.67, 4.88], "net_spin_μB": 0, "structure": "One Zr lies on a 6-fold site of Sc, with 5 O at 2.05 to 2.14 Å. A 4-fold site of O is empty, 2.17 Å from the Zr.", "energy_eV": {"HSE06": -1482.065}, "of_which_Kumagai_Oba_correction_eV": 0.11, "nearest_atoms": ["Zr 0.37 0.66 0.78", "O 1.86 1.55 -0.32", "O 1.87 -0.30 1.81", "O -0.39 1.91 2.26", "Sc 0.73 -2.20 -1.73", "O -0.80 1.98 -0.42", "O -0.80 -0.75 1.89", "Sc -1.81 0.66 -1.76", "Sc -1.79 -1.85 0.41", "O -0.46 -3.27 -0.33", "O -3.02 -0.31 -0.34", "O 1.76 -0.67 -2.65"], "next_state_found": {"method": "HSE06", "higher_by_eV": {"HSE06": 0.06}, "net_spin_μB": 0, "structure": "One Zr lies on a 6-fold site of Sc, with 5 O at 2.06 to 2.14 Å. A 4-fold site of O is empty, 2.16 Å from the Zr."}}, {"method": "HSE06", "charge": 0, "stable_for_fermi_levels_eV": [4.88, 5.27], "net_spin_μB": 1, "structure": "One Zr lies on a 6-fold site of Sc, with 5 O at 2.07 to 2.24 Å. A 4-fold site of O is empty, 1.99 Å from the Zr. Its largest moments, in μB, are 0.47 on Zr.", "energy_eV": {"HSE06": -1477.188}, "of_which_Kumagai_Oba_correction_eV": 0, "nearest_atoms": ["Zr -0.72 0.44 -0.53", "O 0.73 1.46 -1.60", "O -1.92 -0.89 0.62", "Sc 2.00 0.54 1.92", "Sc 1.99 -1.97 -0.25", "O -1.57 -0.79 -2.09", "O -1.52 1.79 0.99", "Sc -0.44 -1.63 1.95", "O -1.95 1.89 -1.71", "O 3.32 -0.78 0.97", "O 1.07 -0.88 3.18", "O 0.63 -3.11 0.98"], "next_state_found": {"method": "HSE06", "higher_by_eV": {"HSE06": 0.1}, "net_spin_μB": 1, "structure": "One Zr lies on a 6-fold site of Sc, with 5 O at 2.07 to 2.23 Å. A 4-fold site of O is empty, 2.03 Å from the Zr. Its largest moments, in μB, are 0.34 on Zr and 0.17 on Sc."}}, {"method": "HSE06", "charge": -1, "stable_for_fermi_levels_eV": [5.27, 5.59], "net_spin_μB": 0, "structure": "One Zr lies on a 6-fold site of Sc, with 5 O at 2.08 to 2.31 Å. A 4-fold site of O is empty, 1.96 Å from the Zr.", "energy_eV": {"HSE06": -1471.918}, "of_which_Kumagai_Oba_correction_eV": 0.079, "nearest_atoms": ["Zr -0.70 0.39 -0.56", "Sc 1.90 -1.87 -0.26", "O 0.70 1.57 -1.56", "Sc 1.98 0.58 1.95", "O -1.95 -0.85 0.63", "O -1.66 -0.74 -2.09", "Sc -0.45 -1.58 1.97", "O -1.97 1.93 -1.68", "O -1.53 1.84 1.04", "O 3.29 -0.74 1.00", "O 0.61 -3.07 1.02", "O 1.06 -0.83 3.22"], "next_state_found": {"method": "HSE06", "higher_by_eV": {"HSE06": 0.05}, "net_spin_μB": 0, "structure": "One Zr lies on a 6-fold site of Sc, with 5 O at 2.07 to 2.39 Å. A 4-fold site of O is empty, 1.96 Å from the Zr."}}, {"method": "HSE06", "charge": -2, "stable_for_fermi_levels_eV": [5.59, 5.7], "net_spin_μB": 1, "structure": "One Zr lies on a 6-fold site of Sc, with 5 O at 2.09 to 2.44 Å. A 4-fold site of O is empty, 1.89 Å from the Zr. Its largest moments, in μB, are 0.45 on Zr and 0.13 on Sc.", "energy_eV": {"HSE06": -1466.328}, "of_which_Kumagai_Oba_correction_eV": 0.351, "nearest_atoms": ["Zr 0.44 -0.67 -0.51", "Sc -1.73 1.81 -0.55", "O 1.88 0.63 -1.29", "Sc 0.34 1.95 2.03", "Sc -1.84 -0.48 1.67", "O -1.00 -1.72 -1.75", "O -0.53 -2.00 0.95", "O 1.76 -2.01 -1.84", "O 2.21 -1.61 0.88", "O -0.85 3.27 0.86", "O -3.11 1.01 0.95", "O -0.89 0.58 3.20"], "next_state_found": {"method": "HSE06", "higher_by_eV": {"HSE06": 0.06}, "net_spin_μB": 1, "structure": "One Zr lies 0.30 Å from a 6-fold site of Sc, with 5 O at 2.11 to 2.51 Å. A 4-fold site of O is empty, 1.88 Å from the Zr. Its largest moments, in μB, are 0.43 on Zr."}}, {"method": "HSE06", "charge": -3, "stable_for_fermi_levels_eV": null, "net_spin_μB": 0, "structure": "One Zr lies 0.33 Å from a 6-fold site of Sc, with 5 O at 2.11 to 2.56 Å. A 4-fold site of O is empty, 1.85 Å from the Zr.", "energy_eV": {"HSE06": -1460.32}, "of_which_Kumagai_Oba_correction_eV": 0.823}, {"method": "HSE06", "charge": -4, "stable_for_fermi_levels_eV": null, "net_spin_μB": 1, "structure": "One Zr lies 0.37 Å from a 6-fold site of Sc, with 5 O at 2.07 to 2.52 Å. A 4-fold site of O is empty, 1.76 Å from the Zr. Its largest moments, in μB, are 0.50 on Zr and 0.11 on Sc.", "energy_eV": {"HSE06": -1454.265}, "of_which_Kumagai_Oba_correction_eV": 1.423}, {"method": "HSE06", "charge": -5, "stable_for_fermi_levels_eV": null, "net_spin_μB": 0, "structure": "One Zr lies 0.37 Å from a 6-fold site of Sc, with 5 O at 2.08 to 2.61 Å. A 4-fold site of O is empty, 1.84 Å from the Zr.", "energy_eV": {"HSE06": -1448.071}, "of_which_Kumagai_Oba_correction_eV": 2.165}], "search": {"charges_tried": [-5, -4, -3, -2, -1, 0, 1, 2, 3], "r2SCAN_relaxations_in_the_small_cell": 408, "r2SCAN_relaxations_in_the_main_cell": 47, "HSE06_relaxations": 24}, "host_crystal": {"lattice": "relaxed in r²SCAN", "primitive_cell_Å": ["4.9176 4.9176 4.9176", "4.9176 -4.9176 -4.9176", "-4.9176 4.9176 -4.9176"], "atoms_Å": ["Sc 0.0000 0.0000 0.0000", "Sc 0.0000 4.9176 0.0000", "Sc 0.0000 0.0000 -4.9176", "Sc 4.9176 0.0000 0.0000", "Sc -2.1054 4.9176 -2.4588", "Sc 7.0231 0.0000 -2.4588", "Sc 2.1054 0.0000 -2.4588", "Sc 2.8122 4.9176 -2.4588", "Sc 2.4588 2.8122 0.0000", "Sc 2.4588 2.1054 -4.9176", "Sc 7.3764 2.1054 0.0000", "Sc -2.4588 2.8122 -4.9176", "Sc 0.0000 2.4588 -7.0231", "Sc 4.9176 2.4588 2.1054", "Sc 4.9176 2.4588 -2.8122", "Sc 0.0000 2.4588 -2.1054", "O 0.9392 1.3915 -3.6275", "O 3.9784 3.5261 -1.2901", "O -0.9392 3.5261 -3.6275", "O 5.8568 1.3915 -1.2901", "O 0.9392 8.4438 -1.2901", "O 3.9784 -3.5261 -3.6275", "O -0.9392 6.3091 -1.2901", "O 5.8568 -1.3915 -3.6275", "O 1.2901 5.8568 -3.5261", "O 3.6275 -0.9392 -1.3915", "O 1.2901 3.9784 -1.3915", "O 3.6275 0.9392 -3.5261", "O 3.6275 5.8568 3.5261", "O 1.2901 -0.9392 -8.4438", "O 3.6275 3.9784 1.3915", "O 1.2901 0.9392 -6.3091", "O 1.3915 6.2077 0.9392", "O 3.5261 -1.2901 -5.8568", "O 3.5261 6.2077 -0.9392", "O 1.3915 -1.2901 -3.9784", "O 3.5261 3.6275 -3.9784", "O 1.3915 1.2901 -0.9392", "O 1.3915 3.6275 -5.8568", "O 3.5261 1.2901 0.9392"], "static_permittivity_in_r2SCAN_xx_yy_zz": [15.6, 15.6, 15.6], "supercells": {"small": {"atoms": 80, "nearest_image_Å": 9.8}, "main": {"atoms": 160, "nearest_image_Å": 13.9, "matrix": [[1, 2, 1], [-2, -1, -1], [-1, 0, 1]], "k_point": [-0.02, -0.23, 0.5]}, "large": {"atoms": 320, "nearest_image_Å": 17}}}, "notes_on_the_results": {"notes_with_values_in_HSE06_unless_they_name_another_method": ["In HSE06 the host traps a hole by itself, 0.19 eV from the band's edge, so a further one that a defect holds no more than 0.05 eV deeper isn't counted."]}, "run_times": ["search of many r²SCAN relaxations, four at a time, in the small cell, 14 runs (79 to 80 atoms): 637 to 1,863 s each on 16 vCPUs (AMD EPYC, Intel Xeon).", "r²SCAN relaxation, in the main cell, 56 runs: 52 to 501 s each on 8 vCPUs (AMD EPYC, Intel Xeon).", "HSE06 band edges, in the primitive cell (40 atoms): 11 s on 32 vCPUs (AMD EPYC).", "r²SCAN band edges, in the primitive cell, 2 runs (40 atoms): 11 to 17 s each on 32 vCPUs (AMD EPYC).", "HSE06 relaxation, in the main cell, 25 runs: 6 to 24 s each on one H100.", "r²SCAN relaxation, in the large cell, 7 runs: 5 to 14 s each on one H100.", "PBE0 relaxation, in the main cell, 7 runs: 6 to 15 s each on one H100.", "PBE0 band edges, in the primitive cell (40 atoms): 13 s on 32 vCPUs (AMD EPYC)."]}